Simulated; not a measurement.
{"formula": "LaRu2", "space_group": "Fd-3m", "property": "plasma frequency and Fermi velocity", "method": {"name": "r²SCAN", "program": "The DFT code and BoltzTraP2 26.3.1", "known_error": "In our tests on 28 metals, its plasma frequencies missed the measured ones by 13% in the median and were mostly too high, most of all in the magnets Fe and FeSn, at 1.7 and 2.6 times the measured."}, "notes": ["BoltzTraP2 interpolated the bands from 16243 irreducible k-points. The sums over the Fermi surface are at 300 K, without spin–orbit coupling, averaged over magnetic domains. The plasma frequency is Drude's, unscreened. All electrons are taken to have one mean free path λ, which isn't calculated. Correlations that make electrons heavier are left out.", "These are the figures of the magnetic order that is given, and can change much with that order.", "The remaining notes are on the crystal's structure and ground state.", "A real form can lie above another if it is made at high pressure or temperature. DFT can also misrank two forms, as r²SCAN puts rutile above anatase, and hcp Co above bcc."], "caution": "The crystal's structure or ground state is in some doubt; see the notes after the results.", "structure": {"origin_choice": 2, "cell": {"a": 7.69}, "sites": [["La", "8a", 0.125, 0.125, 0.125], ["Ru", "16d", 0.5, 0.5, 0.5]], "relaxed_in": "r²SCAN", "starting_structure": "a measured one from the Crystallography Open Database"}, "values": {"plasma_frequency_eV": 3.17, "rms_fermi_velocity_1e5_m_per_s": 2.58, "resistivity_times_mean_free_path_1e-16_ohm_m2": 14.2}, "ground_state": {"method": "r²SCAN", "program": "dft", "energy_above_hull_meV_per_atom": 62, "magnetic_order": "antiferromagnetic", "kind_of_order_is_decided_in_this_method": false}, "notes_on_the_results": {"notes": ["The remaining notes are on the crystal's structure and ground state.", "Another structure of this formula, one built by analogy with a form of LaOs₂, in space group P6_3/mmc, lies 25 meV per atom below the crystal.", "The magnetic order is undecided, since the lowest states are too close to rank with confidence. DFT often gives a metal weak moments that the real one lacks, so this one's may not be real.", "In its magnetic order, a distortion strains the crystal by up to 2.2%, which is averaged out in the structure that is given.", "The ground state leaves out spin–orbit coupling, which is strong on Ru, and can change or remove the moments, and with them the order and any gap."]}, "run_times": {"this_property": ["r²SCAN single point with band energies, 61 runs (12 atoms, 512 k-points, spin-polarised): from 18 s (bands at 48 k-points) to 4.5 min (bands at 462 k-points) on 16 vCPUs, summing to 77 min.", "BoltzTraP2, band interpolation and Boltzmann transport, 5 runs (12 atoms, 28 bands): from 6 s (290 irreducible k-points) to 31 s (1,794 irreducible k-points) on 4 vCPUs (AMD EPYC), summing to 62 s.", "BoltzTraP2, band interpolation and Boltzmann transport, 2 runs (12 atoms, 28 bands): 2.6 min (5,538 irreducible k-points) and 17 min (16,243 irreducible k-points) on 32 vCPUs (AMD EPYC).", "Together these used 31 vCPU-hours."]}}